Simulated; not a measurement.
{"title": "Co-reactant's ligand exchange, on α-cristobalite SiO₂(101) with 4.9 single silanols per nm²: first V(NMe₂)₄ binds at O–H and loses NMe₂ as HNMe₂; and in this step H₂O replaces the grafted group's NMe₂ with OH, releasing HNMe₂, helped by one H₂O from the gas, which passes the proton on", "sort": "co-reactant's ligand exchange", "process": "Steps of this sort occur in a co-reactant's half-cycle of atomic layer deposition. These molecules and this surface are one of many combinations that were calculated for comparison, and need not be a working process.", "equation": "O–V(NMe₂)₃* + H₂O + H₂O → O–V(NMe₂)₂(OH)* + HNMe₂ + H₂O", "notation": "A star marks what is bound to the surface. The atoms before a grafted atom count the surface's hydrogens that its ligands have taken, and it may be bonded to more. NMe₂ is dimethylamido. Energies from the gas include the helping molecule's own adsorption.", "surface": "α-cristobalite SiO₂(101) with 4.9 single silanols per nm², carrying the product of O–H* + V(NMe₂)₄ → O–V(NMe₂)₃* + HNMe₂. As first prepared, its V atom was bonded to one O of the face's own", "molecules": ["V(NMe₂)₄, tetrakis(dimethylamido)vanadium", "H₂O, water", "HNMe₂, dimethylamine"], "series": [{"series": "on α-cristobalite SiO₂(101) with 4.9 single silanols per nm²: first M(NMe₂)₄ binds at O–H and loses NMe₂ as HNMe₂; and in this step H₂O replaces the grafted group's NMe₂ with OH, releasing HNMe₂, helped by one H₂O from the gas, which passes the proton on", "what_changes": "the central atom M", "here": "V"}, {"series": "on α-cristobalite SiO₂(101) with 4.9 single silanols per nm²: first VL₄ binds at O–H and loses L as HL; and in this step H₂O replaces the grafted group's L with OH, releasing HL, helped by one H₂O from the gas, which passes the proton on", "what_changes": "the ligand L", "here": "NMe₂"}, {"series": "on α-cristobalite SiO₂(101) with 4.9 single silanols per nm²: first V(NMe₂)₄ binds at O–H and loses NMe₂ as HNMe₂; and in this step H₂O replaces the grafted group's NMe₂ with OH, releasing HNMe₂, with or without a helper, whose own adsorption counts in energies from the gas", "what_changes": "the helping molecule", "here": "one H₂O from the gas, which passes the proton on"}], "method": {"slab": "The slab was cut from the bulk crystal, with two sheets of tetrahedra. Its lowest layers are held at the bulk's places, and their cut bonds are capped with H. Its top was annealed with the learned potential PET-MAD-S 1.6, and r²SCAN+rVV10 then chose among several forms. The cell has r²SCAN+rVV10's own lattice constants. For this record DFT relaxed all but the 40 held atoms of the slab's 139 (VSi₃₂C₆H₃₃N₃O₆₄), in a periodic cell of 12.86 by 12.86 Å at 99° (1.63 nm²) that is 27.5 Å high.", "dft": "Plane-wave PAW DFT in our DFT code, with a cutoff of 540 eV (around which the plane waves fade out), the Γ point alone, Gaussian smearing of 0.01 eV and a dipole correction. Each gas is one molecule in a box, at the same cutoff. Structures were converged on r²SCAN+rVV10's own forces, to 0.03 eV/Å unless a doubt says otherwise, by our optimiser, in which a learned potential only chooses the next point. Each energy is then a single point with a search for lower electronic states, magnetic ones included. The values in HSE06-D3(BJ), rev-vdW-DF2, RPBE and ωB97M-V are such single points on r²SCAN+rVV10's structures, and not those methods' own minima or saddles. RPBE has no dispersion term, so can put a state that dispersion binds, as it does a large adsorbed molecule, far too high.", "search": "Paths were searched with the potential PET-MAD (PET-MAD-S 1.6, learned from r²SCAN without spin), with D3(BJ) added. From 3 choices of reacting atoms it relaxed 221 poses with the bonds half made, tried to climb from 32 of them to saddles, and drove the bonds from 20 other starts, and found 52 paths, repeats included. A second learned potential made 154 further searches for saddles and relaxed 200 poses of the adsorbed gas. The path that is given began as the second potential's proposal. 6 of the lowest paths were then tried in DFT. The record gives one that runs downhill from the gas if there is one, and otherwise the lowest, preferring those without side reactions. Each saddle has a negative curvature in DFT, and was followed down on both sides. A lower path, or another reaction altogether, may exist. Any barrier between the gas and the path's start wasn't searched for in DFT.", "clusters": "A value “on a cluster” is the slab's in ωB97M-V, plus the named method's less ωB97M-V's on C3H17N3O3V, which is cut from each structure around the reacting atoms, with H on its 4 cut bonds. A gas is its own cluster. Those runs are our DFT code's, all-electron and scalar-relativistic, with the functionals in x2c-TZVPPall with added diffuse functions, and with no counterpoise correction. CCSD(T) is on restricted Hartree–Fock orbitals, with a frozen core and frozen natural orbitals, in x2c-TZVPPall, and MP2 adds the step to x2c-QZVPPall with diffuse functions, without extrapolating. Whatever the cluster leaves out, such as most of a molecule's binding by dispersion, stays the hybrid's. As a test of the cut, the change from r²SCAN+rVV10 to ωB97M-V in the reaction energy differs by 0.01 eV between cluster and slab, or 9% of that value.", "zero_point_terms": "They are harmonic, from the vibrations of 19 atoms at and around the reacting bonds, with all the others held. Each is for r²SCAN+rVV10's own states, and needn't suit a method whose value is between others.", "warnings": "The optimiser's points go through the program's interface for dynamics, which can warn of a trajectory's energy whenever the search jumps to an unrelated structure. A real change of electronic state at a given structure shows against its single point, and is then listed as a doubt."}, "known_errors": ["This sort of step missed our check against measurements. Against 4 measured apparent activation energies, of silanes with silica's OH and of water with Al–CH₃, with zero-point terms added, r²SCAN+rVV10 was off by 0.27 eV on average (31% of their mean size), and too low in 2. On the same structures the error was 0.26 eV (30%) in HSE06-D3(BJ), 0.28 eV (33%) in rev-vdW-DF2, 0.48 eV (56%) in RPBE. Of 5 differences over 0.3 eV between those cases, r²SCAN+rVV10 had the right sign in 3, and was off by 0.45 eV (55%) on average. One reference was measured in supercritical CO₂, and one is our slope through two measured rates. No barrier of a metal precursor, or on a nitride, was checked. As a rough test of energies, one molecule's ligand exchanges in r²SCAN+rVV10 released this share of a whole cycle's measured heat, which includes the film's condensation: 72% for Al₂O₃.", "In 97 random steps of this kind, searched with one potential, a second search with twice the tries found a path more than 0.1 eV lower, or one with no barrier, in 16, where barriers averaged 0.9 eV. Three slower ones hadn't ended, and neither search can find a mechanism that wasn't among its routes.", "On our structures, mostly of non-metals, VASP's single points repeated 133 of r²SCAN+rVV10's barriers to 0.008 eV on average (1% of their mean size), and 159 reaction energies to 0.012 eV (1%). A finer k-mesh moved such values by under 0.01 eV on average (under 1%), and by 0.17 eV at most.", "Energies are electronic ones, extrapolated to no smearing, with no zero-point, thermal or entropy terms and no spin–orbit coupling. They hold for this slab and coverage, and the slab's size wasn't varied for this case."], "doubts": ["Some of these results are doubtful; see the notes after them."], "reacting_bonds": {"site_and_mechanism": "at the grafted V, with H₂O passing the proton on", "bonds_to_form": ["H141–O143", "H144–N114", "V112–O140"], "bonds_to_break": ["O143–H144", "O140–H141"], "bonds_free_to_break_or_stay": ["V112–N114"]}, "outcome": "One saddle was found on the path. The path's largest rise is from the path's end to the products apart.", "values": [{"quantity": "barrier", "definition": "The energy of the saddle less that of the adsorbed complex. The path itself starts 0.16 eV above the latter, and no barrier between those two was calculated.", "eV": null}, {"quantity": "saddle's energy from the gas", "definition": "The energy of the saddle less that of the reactants apart. It's negative where the saddle lies below the gas's level.", "eV": {"r²SCAN+rVV10": -0.42, "CCSD(T) on a cluster": -0.1, "HSE06-D3(BJ)": -0.06, "rev-vdW-DF2": -0.18, "RPBE": 0.97, "ωB97M-V": -0.14}, "agreement": "The slab's 4 methods with dispersion agree on the sign, and span 0.36 eV, or 86% of r²SCAN+rVV10's value. RPBE, without dispersion, has the opposite sign to r²SCAN+rVV10.", "zero_point_term_to_add_eV": {"r²SCAN+rVV10": 0.11}}, {"quantity": "reverse barrier", "definition": "The energy of the saddle less that of the path's end.", "eV": {"r²SCAN+rVV10": 0.83, "CCSD(T) on a cluster": 1.02, "HSE06-D3(BJ)": 0.91, "rev-vdW-DF2": 0.81, "RPBE": 0.92, "ωB97M-V": 1.0}, "agreement": "The slab's 4 methods with dispersion span 0.19 eV, or 23% of r²SCAN+rVV10's value.", "zero_point_term_to_add_eV": {"r²SCAN+rVV10": -0.17}}, {"quantity": "largest rise", "definition": "Each method's own largest rise from one state to a later one, between the reactants and the products, among the states that it calculated. In r²SCAN+rVV10 it's from the path's end to the products apart.", "eV": null}, {"quantity": "adsorption energy", "definition": "The energy of the adsorbed complex less that of the reactants apart. It's negative where the gas binds, before it reacts. Only places near the reacting sites were searched.", "eV": null}, {"quantity": "reaction energy", "definition": "The energy of the products apart less that of the reactants apart. It's negative where the step releases energy. The surface after was relaxed from this path's end, and may not be in its lowest form.", "eV": {"r²SCAN+rVV10": -0.1, "CCSD(T) on a cluster": 0.03, "HSE06-D3(BJ)": -0.02, "rev-vdW-DF2": -0.04, "RPBE": -0.38, "ωB97M-V": -0.11}, "agreement": "The slab's 4 methods with dispersion agree on the sign, and span 0.09 eV. RPBE, without dispersion, has the same sign as r²SCAN+rVV10. CCSD(T) on a cluster has the opposite sign to r²SCAN+rVV10.", "zero_point_term_to_add_eV": {"r²SCAN+rVV10": 0.05}}, {"quantity": "reaction energy to the lowest product found", "definition": "The same equation's energy, to the lowest product of a separate search over sites and conformers, which a learned potential proposed and DFT relaxed. No path to that product was calculated. This case's series take this value. Its route or site, before it relaxed: at the grafted V, with H₂O passing the proton on. In it V112 is bonded to O98, O140, N114 and N123; O140 is bonded to H142 and V112.", "eV": {"r²SCAN+rVV10": -0.38, "HSE06-D3(BJ)": -0.35, "rev-vdW-DF2": -0.32, "RPBE": -0.74, "ωB97M-V": -0.39}, "agreement": "The slab's 4 methods with dispersion agree on the sign, and span 0.07 eV, or 18% of r²SCAN+rVV10's value. RPBE, without dispersion, has the same sign as r²SCAN+rVV10."}, {"quantity": "reaction energy before anything leaves", "definition": "The energy of the path's end less that of the reactants apart.", "eV": {"r²SCAN+rVV10": -1.25, "CCSD(T) on a cluster": -1.12, "HSE06-D3(BJ)": -0.97, "rev-vdW-DF2": -0.99, "RPBE": 0.05, "ωB97M-V": -1.14}, "agreement": "The slab's 4 methods with dispersion agree on the sign, and span 0.28 eV, or 22% of r²SCAN+rVV10's value. RPBE, without dispersion, has the opposite sign to r²SCAN+rVV10.", "zero_point_term_to_add_eV": {"r²SCAN+rVV10": 0.28}}, {"quantity": "desorption energy of what leaves", "definition": "The energy of the products apart less that of the path's end. It includes the surface's relaxation afterwards, and no barrier to it was searched for.", "eV": {"r²SCAN+rVV10": 1.15, "CCSD(T) on a cluster": 1.15, "HSE06-D3(BJ)": 0.94, "rev-vdW-DF2": 0.95, "RPBE": -0.43, "ωB97M-V": 1.03}, "agreement": "The slab's 4 methods with dispersion agree on the sign, and span 0.21 eV, or 18% of r²SCAN+rVV10's value. RPBE, without dispersion, has the opposite sign to r²SCAN+rVV10.", "zero_point_term_to_add_eV": {"r²SCAN+rVV10": -0.23}}], "rate_constants": {"about": "log₁₀ of rates in s⁻¹ over one saddle at one site, by harmonic transition-state theory. Each takes its method's energies, and r²SCAN+rVV10's quantum vibrations of the atoms that the zero-point terms cover, with those under 50 cm⁻¹ raised to that. The spread is that of the methods with dispersion. It isn't the whole error, since tunnelling, other paths, anharmonic motion and the other atoms' entropy are left out. None is given where a barrier is too low for the theory, or from a molecule that the method binds by under 3kT. They haven't been checked against measurements, and aren't rates of growth or etching.", "tables": [{"of": "Backwards from the path's end over the saddle. The molecule can desorb instead, so this doesn't rank gases by how readily they react.", "rates": [{"celsius": 100, "log10_per_second": {"r²SCAN+rVV10": 3.2, "CCSD(T) on a cluster": 0.7, "HSE06-D3(BJ)": 2.1, "rev-vdW-DF2": 3.5, "RPBE": null, "ωB97M-V": 0.9}, "spread_in_decades": 2.8}, {"celsius": 200, "log10_per_second": {"r²SCAN+rVV10": 5.1, "CCSD(T) on a cluster": 3.1, "HSE06-D3(BJ)": 4.2, "rev-vdW-DF2": 5.3, "RPBE": null, "ωB97M-V": 3.3}, "spread_in_decades": 2.2}, {"celsius": 300, "log10_per_second": {"r²SCAN+rVV10": 6.3, "CCSD(T) on a cluster": 4.6, "HSE06-D3(BJ)": 5.6, "rev-vdW-DF2": 6.5, "RPBE": null, "ωB97M-V": 4.8}, "spread_in_decades": 1.9}, {"celsius": 400, "log10_per_second": {"r²SCAN+rVV10": 7.2, "CCSD(T) on a cluster": 5.8, "HSE06-D3(BJ)": 6.6, "rev-vdW-DF2": 7.3, "RPBE": null, "ωB97M-V": 5.9}, "spread_in_decades": 1.5}]}]}, "states": {"about": "All of these are r²SCAN+rVV10's, unless a key names another method. An atom's number is its place in the cell, and a bonded neighbour is any atom within about 1.3 times the sum of the covalent radii, which at a saddle can be a mere contact. Energies count from the surface before the step, with any arriving gas far away. An imaginary wavenumber is from DFT's curvature along a direction that the optimiser's model gave, so its size is a lower limit. Stiff vibrations are the harmonic ones above 1300 cm⁻¹, of the atoms around the reacting bonds alone. Atoms' moments are Hirshfeld's. A slab's gap and edges are those of the whole thin slab at its k-points, surface states and underside included, so they aren't the material's own. Where a molecule has no bound empty level, its LUMO is a state of its box. The dipole is the whole cell's, and is positive where its positive end is on top.", "in_order": [{"state": "the surface before the step", "is": "a minimum", "lengths_Å": {"V112–N114": 1.84}, "bonded_neighbours_Å": {"V112": "O98 1.82, N114 1.84, N123 1.84, N132 1.90", "N114": "C113 1.45, C115 1.45, V112 1.84"}, "bader_charges_e": {"V112": 1.95, "N114": -1.15}, "moments_muB": {"cell": 1.0, "V112": 1.02}, "gap_eV": {"r²SCAN+rVV10": 2.06, "HSE06-D3(BJ)": 3.85}, "band_edges_from_the_vacuum_eV": {"r²SCAN+rVV10": {"highest_filled": -4.33, "lowest_empty": -2.26}, "HSE06-D3(BJ)": {"highest_filled": -5.67, "lowest_empty": -1.82}}, "dipole_e_Å": 0.54}, {"state": "the first arriving gas", "is": "a molecule of H₂O", "lengths_Å": {"O140–H141": 0.96}, "stiff_vibrations_per_cm": [1642, 3811, 3913], "bonded_neighbours_Å": {"O140": "H141 0.96, H142 0.96", "H141": "O140 0.96"}, "bader_charges_e": {"O140": -1.13, "H141": 0.57}, "homo_lumo_gap_eV": {"r²SCAN+rVV10": 7.22, "HSE06-D3(BJ)": 7.97}}, {"state": "the second arriving gas", "is": "a molecule of H₂O", "lengths_Å": {"O143–H144": 0.96}, "stiff_vibrations_per_cm": [1642, 3811, 3913], "bonded_neighbours_Å": {"O143": "H144 0.96, H145 0.96", "H144": "O143 0.96"}, "bader_charges_e": {"O143": -1.13, "H144": 0.57}, "homo_lumo_gap_eV": {"r²SCAN+rVV10": 7.22, "HSE06-D3(BJ)": 7.97}}, {"state": "the adsorbed complex", "is": "a minimum off the path, the lowest that was found with the gas whole, which may lie at another site", "energy_eV": -0.61, "lengths_Å": {"H141–O143": 1.85, "O143–H144": 0.98, "O140–H141": 0.97, "H144–N114": 1.9, "H144–V112": 3.0}, "bonded_neighbours_Å": {"V112": "O98 1.82, N123 1.83, N114 1.87, N132 1.89", "N114": "C115 1.46, C113 1.46, V112 1.87", "O140": "H142 0.96, H141 0.97", "H141": "O140 0.97", "O143": "H145 0.96, H144 0.98", "H144": "O143 0.98"}, "bader_charges_e": {"V112": 1.95, "N114": -1.17, "O140": -1.19, "H141": 0.61, "O143": -1.19, "H144": 0.6, "sum over the atoms from the gas": -0.04}, "moments_muB": {"cell": 1.0, "V112": 1.02}, "gap_eV": {"r²SCAN+rVV10": 1.94, "HSE06-D3(BJ)": 3.69}, "dipole_e_Å": 0.28}, {"state": "the path's start", "is": "a minimum", "energy_eV": -0.45, "lengths_Å": {"H141–O143": 1.64, "H144–N114": 1.62, "V112–O140": 2.24, "O143–H144": 1.03, "O140–H141": 1.0, "V112–N114": 1.97}}, {"state": "the saddle", "is": "a saddle", "energy_eV": -0.42, "lengths_Å": {"H141–O143": 1.47, "H144–N114": 1.36, "V112–O140": 2.16, "O143–H144": 1.15, "O140–H141": 1.04, "V112–N114": 2.04}, "angles_deg": {"H144–O143–H141": 78, "O140–H141–O143": 159, "O143–H144–N114": 170, "V112–N114–H144": 110, "H141–O140–V112": 115, "N114–V112–O140": 78}, "imaginary_wavenumber_per_cm": 534, "bonded_neighbours_Å": {"V112": "N132 1.84, N123 1.89, N114 2.04, O98 1.89, O140 2.16, C122 2.56", "N114": "C113 1.46, C115 1.47, V112 2.04", "O140": "H142 0.96, H141 1.04, V112 2.16", "H141": "O140 1.04", "O143": "H145 0.96, H144 1.15", "H144": "O143 1.15"}, "bader_charges_e": {"V112": 1.98, "N114": -1.17, "O140": -1.23, "H141": 0.65, "O143": -1.21, "H144": 0.57}, "moments_muB": {"cell": 1.0, "V112": 1.06}, "gap_eV": {"r²SCAN+rVV10": 1.56, "HSE06-D3(BJ)": 3.33}, "dipole_e_Å": 0.49}, {"state": "the path's end", "is": "a minimum", "energy_eV": -1.25, "lengths_Å": {"H141–O143": 0.98, "H144–N114": 1.02, "V112–O140": 1.9, "O143–H144": 1.99, "O140–H141": 1.72, "V112–N114": 2.22}, "bonded_neighbours_Å": {"V112": "N132 1.86, N123 1.89, N114 2.22, O98 1.88, O140 1.90", "N114": "H144 1.02, C113 1.46, C115 1.47, V112 2.22", "O140": "H142 0.96, V112 1.90", "H141": "O143 0.98", "O143": "H145 0.96, H141 0.98", "H144": "N114 1.02"}, "bader_charges_e": {"V112": 2.02, "N114": -1.1, "O140": -1.17, "H141": 0.62, "O143": -1.21, "H144": 0.42}, "moments_muB": {"cell": 1.0, "V112": 1.03}, "gap_eV": {"r²SCAN+rVV10": 1.69, "HSE06-D3(BJ)": 3.57}, "dipole_e_Å": 0.5}, {"state": "the surface after the step", "is": "a minimum", "lengths_Å": {"V112–O140": 1.8}, "stiff_vibrations_per_cm": [3816], "bonded_neighbours_Å": {"V112": "O140 1.80, O98 1.83, N123 1.84, N132 1.85", "O140": "H142 0.96, V112 1.80"}, "bader_charges_e": {"V112": 2.02, "O140": -1.13}, "moments_muB": {"cell": 1.0, "V112": 1.0}, "gap_eV": {"r²SCAN+rVV10": 1.97, "HSE06-D3(BJ)": 3.97}, "band_edges_from_the_vacuum_eV": {"r²SCAN+rVV10": {"highest_filled": -4.63, "lowest_empty": -2.66}, "HSE06-D3(BJ)": {"highest_filled": -6.16, "lowest_empty": -2.19}}, "dipole_e_Å": 0.63}, {"state": "the first leaving gas", "is": "a molecule of C₂H₇N", "lengths_Å": {"H144–N114": 1.01}, "bonded_neighbours_Å": {"N114": "H144 1.01, C115 1.45, C113 1.45", "H144": "N114 1.01"}, "bader_charges_e": {"N114": -1.03, "H144": 0.34}, "homo_lumo_gap_eV": {"r²SCAN+rVV10": 5.15, "HSE06-D3(BJ)": 5.61}}, {"state": "the second leaving gas", "is": "a molecule of H₂O", "lengths_Å": {"H141–O143": 0.96}, "stiff_vibrations_per_cm": [1642, 3809, 3912], "bonded_neighbours_Å": {"H141": "O143 0.96", "O143": "H145 0.96, H141 0.96"}, "bader_charges_e": {"H141": 0.57, "O143": -1.13}, "homo_lumo_gap_eV": {"r²SCAN+rVV10": 7.22, "HSE06-D3(BJ)": 7.97}}]}, "structures": {"about": "Positions in Å of the reacting groups and the atoms that hold them, with the vacuum along +z. The slab is periodic in its plane, so two bonded atoms may be printed a cell apart. The minima and saddles are r²SCAN+rVV10's.", "the path's start": "O98 1.33 11.38 13.93; V112 1.52 11.07 15.79; C113 -1.23 11.88 15.49; N114 -0.42 10.79 16.02; C115 -0.95 9.49 15.63; H116 -2.29 11.75 15.75; H117 -1.16 11.95 14.41; H118 -0.90 12.83 15.92; H119 -0.41 8.69 16.15; H120 -0.88 9.31 14.55; H121 -2.01 9.40 15.89; C122 2.60 8.75 15.53; N123 3.13 10.07 15.81; N132 1.97 12.74 16.44; O140 1.48 10.26 17.88; H141 0.65 10.43 18.39; H142 2.23 10.52 18.42; O143 -0.92 10.85 18.61; H144 -0.85 10.84 17.59; H145 -1.55 10.16 18.85", "the saddle": "O98 1.30 11.34 13.94; V112 1.53 11.08 15.80; C113 -1.25 11.93 15.48; N114 -0.47 10.83 16.06; C115 -0.97 9.53 15.60; H116 -2.32 11.77 15.66; H117 -1.09 12.02 14.41; H118 -0.96 12.87 15.96; H119 -0.46 8.73 16.15; H120 -0.82 9.37 14.53; H121 -2.04 9.44 15.79; C122 2.63 8.78 15.56; N123 3.16 10.11 15.83; N132 1.97 12.75 16.43; O140 1.44 10.29 17.81; H141 0.56 10.48 18.32; H142 2.19 10.52 18.37; O143 -0.84 10.89 18.53; H144 -0.78 10.86 17.38; H145 -1.43 10.21 18.83", "the path's end": "O98 1.23 11.21 14.04; V112 1.55 11.32 15.89; C113 -1.41 12.26 15.41; N114 -0.66 11.22 16.12; C115 -1.09 9.87 15.73; H116 -2.48 12.06 15.43; H117 -1.07 12.28 14.37; H118 -1.22 13.23 15.86; H119 -0.55 9.14 16.33; H120 -0.87 9.70 14.67; H121 -2.16 9.74 15.88; C122 2.97 9.05 15.71; N123 3.24 10.46 15.96; N132 1.91 13.11 16.25; O140 1.25 10.57 17.61; H141 0.08 11.12 18.76; H142 2.03 10.17 18.01; O143 -0.73 11.55 19.09; H144 -0.85 11.32 17.12; H145 -1.16 10.90 19.66"}, "notes_on_the_results": {"doubts": ["The path was built on another form of the surface, to which the potential relaxed it. In DFT that lies 0.26 eV above the prepared one, whose place it takes as the reference.", "The search met a form of the surface 0.25 eV below the one that it began from, and energies count from the lower. A state that doesn't share that form may be too high by about as much."]}, "run_times": ["search for the lowest product with the learned potential PET-MAD and D3(BJ), 2 runs (145 to 149 atoms): 800 to 901 s each on 16 vCPUs (AMD EPYC).", "first guesses at the step's saddles with the learned potential PET-MAD and D3(BJ), 2 runs (145 to 149 atoms): 444 to 775 s each on 16 vCPUs (AMD EPYC, Intel Xeon).", "relaxations with a learned potential, and not DFT, 3 runs (132 to 145 atoms): 26 to 61 s each on one shared H100.", "checks of the proposed structures with the learned potential PET-MAD and D3(BJ), 3 runs (145 to 149 atoms): 120 to 476 s each on 8 vCPUs (AMD EPYC, Intel Xeon).", "r²SCAN+rVV10 relaxation in our DFT code, with the learned potential PET-MAD choosing the steps, 18 runs (112 to 145 atoms): 32 to 700 s each on 16 vCPUs (AMD EPYC, Intel Xeon).", "r²SCAN+rVV10 single point in our DFT code, with a search for lower electronic states, 21 runs (112 to 145 atoms): 43 to 683 s each on 16 vCPUs (AMD EPYC, AMD EPYC 9755, Intel Xeon, Intel Xeon 6975P-C, Intel Xeon Platinum 8488C).", "r²SCAN+rVV10 relaxation of a molecule in our DFT code, with the learned potential PET-MAD choosing the steps (37 atoms): 138 s on 16 vCPUs (AMD EPYC).", "r²SCAN+rVV10 single point of a molecule in our DFT code, with a search for lower electronic states (37 atoms): 164 s on 16 vCPUs (Intel Xeon).", "search for the step's paths with the learned potential PET-MAD and D3(BJ) (145 atoms): 3,971 s on 16 vCPUs (AMD EPYC).", "searches for saddles and their ends with a learned potential, and not DFT, 3 runs (145 atoms): 18 to 174 s each on one shared H100.", "turning groups about their bonds, with no energies: 3 s on 4 vCPUs (AMD EPYC).", "r²SCAN+rVV10 relaxation of a molecule in our DFT code, with the learned potential PET-MAD choosing the steps, 4 runs (3 to 10 atoms): 12 to 28 s each on 8 vCPUs (AMD EPYC).", "r²SCAN+rVV10 single point of a molecule in our DFT code, with a search for lower electronic states, 4 runs (3 to 10 atoms): 15 to 29 s each on 8 vCPUs (AMD EPYC).", "r²SCAN+rVV10 search for saddles and their ends in our DFT code, with the learned potential PET-MAD choosing the steps (145 atoms): 6,937 s on 16 vCPUs (AMD EPYC).", "rev-vdW-DF2 single point in our DFT code, with a search for lower electronic states, 2 runs (132 to 139 atoms): 65 to 76 s each on 16 vCPUs (AMD EPYC).", "RPBE single point in our DFT code, with a search for lower electronic states, 2 runs (132 to 139 atoms): 63 to 69 s each on 16 vCPUs (AMD EPYC).", "HSE06-D3(BJ) single point in our DFT code, with a search for lower electronic states, 2 runs (132 to 139 atoms): 17 to 18 s each on one H100.", "ωB97M-V single point in our DFT code, with a search for lower electronic states, 2 runs (132 to 139 atoms): 50 to 51 s each on one H100.", "rev-vdW-DF2 single point of a molecule in our DFT code, with a search for lower electronic states, 3 runs (3 to 10 atoms): 11 to 33 s each on 8 vCPUs (AMD EPYC, Intel Xeon).", "RPBE single point of a molecule in our DFT code, with a search for lower electronic states, 3 runs (3 to 10 atoms): 6 to 15 s each on 8 vCPUs (AMD EPYC).", "HSE06-D3(BJ) single point of a molecule in our DFT code, with a search for lower electronic states, 3 runs (3 to 10 atoms): 12 to 33 s each on 8 vCPUs (AMD EPYC).", "ωB97M-V single point of a molecule in our DFT code, with a search for lower electronic states, 3 runs (3 to 10 atoms): 34 to 94 s each on 8 vCPUs (AMD EPYC).", "rev-vdW-DF2 single points on 4 structures in our DFT code, with a search for lower electronic states (145 atoms): 545 s on 16 vCPUs (Intel Xeon).", "RPBE single points on 4 structures in our DFT code, with a search for lower electronic states (145 atoms): 564 s on 16 vCPUs (AMD EPYC).", "HSE06-D3(BJ) single points on 4 structures in our DFT code, with a search for lower electronic states (145 atoms): 80 s on one H100.", "ωB97M-V single points on 4 structures in our DFT code, with a search for lower electronic states (145 atoms): 252 s on one H100.", "r²SCAN+rVV10 force constants by finite differences in our DFT code, 5 runs (132 to 145 atoms): 1,501 to 5,099 s each on 16 vCPUs (AMD EPYC, Intel Xeon).", "r²SCAN+rVV10 force constants by finite differences in our DFT code, 3 runs (3 to 10 atoms): 35 to 294 s each on 8 vCPUs (AMD EPYC, AMD EPYC 9755).", "single points of a molecule or a capped cluster in HSE06-D3(BJ), ωB97M-V, r²SCAN+rVV10, in a triple-zeta basis, in our DFT code, 8 runs (3 to 27 atoms): 3 to 384 s each on 8 vCPUs (AMD EPYC, AMD EPYC 9755, Intel Xeon).", "CCSD(T) of a molecule or a capped cluster in a triple-zeta basis, with MP2 in a quadruple-zeta one, in our DFT code, 2 runs (14 to 21 atoms): 375 to 1,776 s each on 16 vCPUs (Intel Xeon 6975P-C).", "CCSD(T) of a molecule or a capped cluster in a triple-zeta basis, with MP2 in a quadruple-zeta one, in our DFT code, 3 runs (3 to 10 atoms): 4 to 21 s each on 8 vCPUs (AMD EPYC, Intel Xeon).", "CCSD(T) of a molecule or a capped cluster in a triple-zeta basis, with MP2 in a quadruple-zeta one, in our DFT code, 3 runs (27 atoms): 1,088 to 3,067 s each on 32 vCPUs (AMD EPYC, Intel Xeon)."]}